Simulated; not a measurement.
{"formula": "CsGa2H3P2O10", "space_group": "P2_1/c", "property": "effective masses", "method": {"name": "r²SCAN without spin–orbit coupling or phonons, as the bare bands' conductivity masses, averaged over each edge's carriers at 300 K", "program": "The DFT code and BoltzTraP2 26.3.1", "known_error": "We have no test on bands as narrow as its holes', whose masses depend strongly on the functional, and whose real carriers often hop as small polarons, while in our tests the electrons' masses of 12 semiconductors were 8% off HSE06's."}, "notes": ["A carrier's mass is the harmonic mean over directions.", "The distance to the next band is the least at one k-point, among the states within 0.1 eV of the edge.", "Coordinates of k are in the reciprocal axes of the conventional cell.", "The remaining notes are on the crystal's structure and ground state.", "The gap in r²SCAN is typically 20 to 30% too narrow, by our tests."], "structure": {"cell": {"a": 4.519, "b": 5.994, "c": 16.068, "beta": 93.23}, "sites": [["Cs", "2a", 0, 0, 0], ["Ga", "4e", 0.0025, 0.1382, 0.747], ["H", "2d", 0.5, 0, 0.5], ["H", "4e", 0.3857, 0.6116, 0.3184], ["P", "4e", 0.4558, 0.6173, 0.1437], ["O", "4e", 0.1709, 0.6086, 0.3139], ["O", "4e", 0.246, 0.1135, 0.3009], ["O", "4e", 0.2877, 0.6726, 0.6675], ["O", "4e", 0.288, 0.0991, 0.66], ["O", "4e", 0.4698, 0.1403, 0.4477]], "relaxed_in": "r²SCAN", "starting_structure": "a calculated one from the Open Quantum Materials Database"}, "values": {"electron_mass_mₑ": 0.48, "electron_masses_by_direction_mₑ": {"along b": 0.42, "at 9° from a": 0.48, "at 9° from the normal to the ab plane": 0.58}, "electron_density_of_states_mass_mₑ": 0.48, "effective_density_of_conduction_states_at_300_K_per_cm3": 8.4e+18, "conduction_bottom_at": "Γ", "distance_to_the_next_conduction_band_eV": 0.32, "hole_mass_mₑ": 5.3, "hole_masses_by_direction_mₑ": {"at 19° from c": 3.0, "at 19° from the normal to the bc plane": 6.7, "along b": 12}, "hole_density_of_states_mass_mₑ": 7.3, "effective_density_of_valence_states_at_300_K_per_cm3": 4.9e+20, "valence_top_at": "near k = (0, 0.21, 0)", "distance_to_the_next_valence_band_eV": 0.0}, "ground_state": {"method": "r²SCAN", "program": "dft", "energy_above_hull_meV_per_atom": 0, "magnetic_order": "none"}, "notes_on_the_results": {"notes": ["The valence band comes within 0.02 eV of its top at Γ too."]}, "run_times": {"this_property": ["r²SCAN single point with band energies, 6 runs (36 atoms, 24 k-points): from 27 s (bands at 42 k-points) to 77 s (bands at 320 k-points) on 16 vCPUs (Intel Xeon), summing to 4.7 min.", "r²SCAN single point with band energies (36 atoms, 24 k-points, bands at 1 k-point): 20 s on 4 vCPUs (Intel Xeon).", "BoltzTraP2, band interpolation and Boltzmann transport (36 atoms, 10 bands, 630 irreducible k-points): 17 s on 4 vCPUs (Intel Xeon).", "Together these used 78 vCPU-minutes."]}}